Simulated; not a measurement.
{"formula": "HfCo3B2", "space_group": "P6/mmm", "property": "surface energy and work function", "of": {"face": "(0 0 0 1)", "termination": "half a plane of HfB2, with 3 Co at 1.51 Å beneath it as cut"}, "method": {"name": "r²SCAN on a slab", "program": "dft", "known_error": "In our r²SCAN tests, work functions were 0.2 eV too low on average and up to 0.7 (37 faces of 16 crystals), and five elements' mean surface energies within 21% of measurement; compounds' are untested."}, "notes": ["The slab has no spin, so any moment that Co would take up at the face is left out.", "The surface stress is rough: in our test on one face of a metal, it went from 0.8 to 1.9 N/m with the mesh and the thickness.", "The cut leaves half of one plane on each side, and a face that ends in a whole plane can have very different values.", "The cut breaks 30.2 Co–B (2.05 Å), 30.2 Hf–Co (2.83 Å), 10.1 Hf–B (2.77 Å) and 5.0 Hf–Hf (3.03 Å) bonds per nm², for the two new faces together.", "The slab is bare and stoichiometric. A learned potential (PET-OMat) chose its cut and starting positions, from which r²SCAN relaxed it, with its middle held. A reconstruction may have been missed, and no other thickness was tried.", "The values leave out spin–orbit coupling.", "The remaining notes are on the crystal's structure and ground state.", "A real form can lie above another if it is made at high pressure or temperature. DFT can also misrank two forms, as r²SCAN puts rutile above anatase, and hcp Co above bcc.", "r²SCAN puts the magnetic metals Cr, Fe and Co too low in energy beside many of their compounds, so one that has been made can seem unstable, most of all where that element is among its competing phases."], "caution": "The crystal's structure or ground state is in some doubt; see the notes after the results.", "values": {"surface_energy_J_per_m2": 3.52, "work_function_eV": 4.15, "tensile_surface_stress_averaged_over_directions_N_per_m": 1.7, "outer_atoms_move_out_from_slab_middle_A": {"Hf": -0.08, "B": -0.19}}, "structure": {"cell": {"a": 4.791, "c": 3.025}, "sites": [["Hf", "1a", 0, 0, 0], ["Co", "3g", 0.5, 0, 0.5], ["B", "2c", "1/3", "2/3", 0]], "relaxed_in": "r²SCAN", "starting_structure": "a measured one from the Crystallography Open Database", "slab": {"atoms": 60, "thickness_A": 15.1, "surface_cell": {"a": 4.79, "b": 8.3, "gamma": 90.0}}}, "ground_state": {"method": "r²SCAN", "program": "dft", "energy_above_hull_meV_per_atom": 47, "magnetic_order": "none"}, "notes_on_the_results": {"notes": ["Relaxing forms new B–B bonds of 1.76 Å.", "Another cut of this face gives 3.74 J/m², as the mean of its two sides.", "The remaining notes are on the crystal's structure and ground state.", "Another structure of this formula, one from the Materials Project in space group R-3m, lies 15 meV per atom below the crystal."]}, "run_times": {"this_property": ["The learned potential PET-OMat, first guess at the structure, which DFT may not use (6 atoms): 9 s on 4 vCPUs (AMD EPYC).", "The learned potential PET-OMat, screening and relaxations of candidate slabs, 4 runs (at most 112 atoms): from 73 s (1 face) to 5.9 min (11 faces) on 16 vCPUs (AMD EPYC), summing to 11 min.", "r²SCAN relaxation in a fixed cell, 5 runs (cell with vacuum): from 23 s (30 atoms, 64 k-points, 5 steps) to 2.3 min (60 atoms, 35 k-points, 6 steps) on 16 vCPUs (AMD EPYC), summing to 5.7 min.", "r²SCAN single point, 7 runs: from 20 s (12 atoms, 1,848 k-points) to 2.5 min (60 atoms, 70 k-points, cell with vacuum) on 16 vCPUs (AMD EPYC), summing to 9.1 min.", "r²SCAN single point, 3 runs (6 atoms): from 13 s (3,168 k-points) to 43 s (3,888 k-points) on 4 vCPUs (AMD EPYC), summing to 99 s.", "Together these used 6.9 vCPU-hours.", "These runs were for 5 cuts of its faces together."]}}